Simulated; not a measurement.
{"formula": "V6Si5", "space_group": "Ibam", "property": "core-level shift in X-ray photoemission", "of": {"line": "Si 2p", "reference": "silicon, in space group 227"}, "method": {"name": "r²SCAN without spin–orbit coupling, with a core electron lifted to the Fermi level on one atom in a supercell of 88 atoms, and the valence electrons relaxed (ΔSCF). Our own script subtracts the reference crystal's result", "program": "VASP 6.6.1, with our DFT code and pydefect 0.10.1 for a charged supercell's images", "known_error": "Our only tests on magnets were ten lines of Fe, Co, Ni, NiO, Co₃Sn₂S₂, CuBi₂O₄ and VN (to which r²SCAN gives moments), of which divalent Cu's lay 1.5 eV below the measured one, and the others from 0.7 below to 0.4 above, while in ionic oxides without moments most lines were about 1 eV too high."}, "notes": ["The reference is counted from its valence band's top, so the shift is higher than it would be from its Fermi level, by up to its gap. The reference's hole is corrected for its periodic images, and that is subtracted with it.", "The sites of Si are numbered as the structure lists them, and a value without a site is the mean over its atoms.", "A positive shift is a higher binding energy than the reference's. The initial-state part is from the level's depth in the ground state, and the screening part is positive where the hole is screened less well than in the reference. Satellites, vibrations and surfaces are left out.", "The level's depth is from the crystal's own cell, and the screening part from two runs of the supercell with the same settings, with the hole and without. There the hole's atom is a species of its own, and the others may have softer PAW files.", "The reference was calculated at its measured structure.", "The remaining notes are on the crystal's structure and ground state.", "r²SCAN can give a metal moments that are too large, or that the real one lacks, and can choose the wrong order."], "values": {"binding_energy_from_the_fermi_level_eV": 98.65, "binding_energy_shift_eV": -0.14, "initial_state_part_eV": 0.08, "screening_part_eV": -0.21, "binding_energy_from_the_fermi_level_by_site_eV": {"Si1": 98.75, "Si2": 98.64, "Si3": 98.62}, "binding_energy_shift_by_site_eV": {"Si1": -0.04, "Si2": -0.15, "Si3": -0.17}, "initial_state_part_by_site_eV": {"Si1": 0.18, "Si2": 0.07, "Si3": 0.03}, "screening_part_by_site_eV": {"Si1": -0.21, "Si2": -0.23, "Si3": -0.2}, "counted_from": "the Fermi level", "reference_counted_from": "the valence band's top"}, "structure": {"cell": {"a": 7.461, "b": 15.864, "c": 4.806}, "sites": [["V", "8g", 0, 0.3107, 0.25], ["V", "8j", 0.1161, 0.1429, 0], ["V", "8j", 0.2466, 0.4349, 0], ["Si", "4a", 0, 0, 0.25], ["Si", "8j", 0.0898, 0.5635, 0], ["Si", "8j", 0.2013, 0.7862, 0]], "relaxed_in": "r²SCAN", "starting_structure": "a measured one from the Crystallography Open Database"}, "ground_state": {"method": "r²SCAN", "program": "our DFT code", "energy_above_hull_meV_per_atom": 6, "magnetic_order": "ferrimagnetic"}, "notes_on_the_results": {"notes": ["The spins were started in the crystal's ferrimagnetic order. The reference, silicon, is calculated with no moments allowed, so any shift includes what the moments themselves do."]}, "run_times": {"this_property": ["Our DFT code, r²SCAN DFPT permittivity and Born charges with their ground state (2 atoms, 9×9×9 k-mesh, 10×10×10 k-mesh for the field's response in a reduced basis): 9 s on 4 vCPUs (Intel Xeon).", "pydefect, image-charge correction: 2 s on 4 vCPUs (AMD EPYC).", "Its runs, timed or not, include those on its reference."]}}